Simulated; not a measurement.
{"formula": "Ba2AuGe", "space_group": "Cmcm", "property": "optical response and colour of a metal", "method": {"name": "r²SCAN", "program": "dft", "known_error": "In our tests on 21 metals, its reflectance near 633 nm missed the measured one by 4 percentage points in the median, but by 19 to 28 in copper, TiN and AuAl₂, and in an earlier test by 38 in VN."}, "notes": ["The spectrum is that of independent particles, without local fields or spin–orbit coupling. The free electrons' damping isn't calculated, but taken as 0.1 eV. The transitions between bands are smeared by 0.1 eV, and their lifetimes, which would smooth peaks and dips, are left out.", "A reflectance is a flat surface's at normal incidence, and the colour is that of its mirror reflection in daylight. They and ε are means over polarisations. The film is free-standing and has that mean ε, and the sunlight is AM1.5G. The sphere is far smaller than the wavelength, and a value for a range is a mean over photon energy.", "r²SCAN puts the filled d bands of Au too high, so any transitions from them begin too low, in a true metal by some tenths of an eV.", "The lowest plasmon is taken as the first energy at which ε₁ rises through zero with an ε₂ under 2, or under 5 if that zero is sharp. The strongest peak of energy loss can lie far higher. Over 8 eV ε₁ often grazes zero, so the plasmon can be many eV wide, and another zero could have counted. Its energy hasn't been tested against measurement."], "values": {"unscreened_plasma_energy_of_free_electrons_eV": 3.05, "least_unscreened_plasma_energy_over_polarisations_eV": 0.8, "polarisation_of_plasmon_and_onset": "along c", "lowest_plasmon_eV": 8.31, "interband_onset_eV": null, "reflectance_percent": {"450 nm": 33, "550 nm": 33, "633 nm": 39, "650 nm": 39}, "permittivity_at_633_nm": {"ε1": 0.45, "ε2": 8.7}, "interband_ε2": {"0.5 eV": 8.1, "0.75 eV": 20, "1 eV": 19, "1.25 eV": 20, "1.5 eV": 12, "2 eV": 8.3, "3 eV": 7.4, "5 eV": 6.1}, "colour_CIELAB": {"L*": 65, "a*": 4, "b*": 2, "C*": 4}, "sunlight_absorbed_by_an_opaque_piece_percent": 55, "daylight_through_a_10_nm_film_percent": 48, "width_of_hyperbolic_range_eV": 0.28, "absorption_of_a_small_sphere_in_water_um2_per_um3": {"400 to 700 nm": 24, "700 to 1350 nm": 11}, "mean_interband_ε2_from_800_to_2500_nm": 17}, "structure": {"cell": {"a": 4.944, "b": 26.1, "c": 4.425}, "sites": [["Ba", "4c", 0, 0.0643, 0.25], ["Ba", "4c", 0, 0.3145, 0.25], ["Au", "4c", 0, 0.19, 0.25], ["Ge", "4c", 0, 0.4706, 0.25]], "relaxed_in": "r²SCAN", "starting_structure": "a calculated one from the Alexandria database"}, "ground_state": {"method": "r²SCAN", "program": "dft", "energy_above_hull_meV_per_atom": 53, "magnetic_order": "none"}, "notes_on_the_results": {"notes": ["The free electrons' plasma energy is 3.05 eV (3.5 along a, 0.8 along b and 3.9 along c). The plasmon is given for light polarised along c, where the crystal conducts best. That polarisation's ε₁ first rises through zero at 0.94 eV, but with an ε₂ of 21 that is too damped to count as a plasmon. The lowest zero that is sharp, or has little loss, is the plasmon at 8.31 eV.", "Up to 8 eV, the mean ε₂ of the transitions between bands has a local peak of 21 at 1.1 eV. For light polarised along c, the ε₂ of the transitions between bands is already over 1 at 0.3 eV, the lowest energy that is looked at, so no onset is given. A clear window, in which it stays under 1 just above the plasmon, is looked for only where the plasmon lies under 5 eV.", "At 633 nm, by axis, ε is −0.38 + 6.4i along a, 2.0 + 9.4i along b and −0.24 + 10i along c. Depending on the polarisation, it reflects 36% along a, 38% along b and 43% along c, a contrast of 7 points.", "Between 0.5 and 5 eV, a small sphere of it in water absorbs with its most prominent peak at 1.61 eV, where its cross-section for each volume is 22 μm² per μm³ and ε is −2.2 + 5.4i for the polarisation that absorbs most. By 5 eV that cross-section has risen further, to 67. The sphere's plasmon needs ε₁ near −3.5 and a small ε₂.", "From 0.3 eV, the lowest energy that is looked at, to 0.58 eV the crystal is hyperbolic: ε₁ is negative for one polarisation and positive for another, and in both larger in size than ε₂. The loss matters least at 0.47 eV, where ε is −38 + 19i along a, 19 + 9.6i along b and −42 + 21i along c. Its upper end is set by the negative ε₁, and just beyond it ε is −16 + 18i along c."]}, "run_times": {"this_property": ["r²SCAN single point with independent-particle optics (8 atoms, 200 k-points, 100-point k-mesh for the optics, 150 bands, k·p interpolation between the k-points): 80 s on 4 vCPUs (AMD EPYC)."]}}